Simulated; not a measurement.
{"title": "On β-Si₃N₄(0001) with 6.0 F and 6.0 NH per nm², Si(CH₃)₃(NMe₂) hands one NMe₂ to one Si atom, and leaves with one of the surface's halogen atoms", "sort": "barrier of a ligand exchange", "process": "A model of a step in thermal atomic layer etching. Materials and reagents are varied systematically, so this pair needn't be a known or workable etch.", "equation": "F* + Si(CH₃)₃(NMe₂) → NMe₂* + SiF(CH₃)₃", "notation": "A star marks what is bound to the surface. Each gas is the one written molecule, though some would condense or form dimers, as those of Al and Ga do strongly. NMe₂ is dimethylamide.", "surface": "β-Si₃N₄(0001) with 6.0 F and 6.0 NH per nm². The reacting atom is one of the top Si atoms, chosen for its bonds to F. It starts with 3 N and 1 F as neighbours, of which 1 F is terminal. Only paths that hand the ligand to that atom were searched.", "series": [{"series": "On fluorides and fluorinated surfaces, Si(CH₃)₃(NMe₂) hands one NMe₂ to a metal atom, and leaves with one of the surface's halogen atoms", "what_changes": "the surface", "here": "β-Si₃N₄(0001) with 6.0 F and 6.0 NH per nm²"}, {"series": "On β-Si₃N₄(0001) with 6.0 F and 6.0 NH per nm², a reagent hands one NMe₂ to one Si atom, and leaves with one of the surface's halogen atoms", "what_changes": "the reagent", "here": "Si(CH₃)₃(NMe₂)"}, {"series": "On β-Si₃N₄(0001) with 6.0 F and 6.0 NH per nm², Si(CH₃)₃L hands one L to one Si atom, and leaves with one of the surface's halogen atoms", "what_changes": "the ligand L", "here": "NMe₂"}], "method": {"slab": "The slab was cut from the bulk crystal, with five atomic planes. Its lowest layers are held at the bulk's places, and their cut bonds are capped with H. Its top was annealed with the learned potential PET-MAD-S 1.6, and r²SCAN+rVV10 then chose among several forms. For this record DFT relaxed all but the 60 held atoms of the slab's 141 (Si₄₅N₆₀H₂₇F₉), in a periodic cell of 13.16 by 13.16 Å at 120° (1.50 nm²) that is 27.5 Å high.", "dft": "Plane-wave PAW DFT, with a cutoff of 570 eV (around which the plane waves fade out), the Γ point alone, Gaussian smearing of 0.02 eV and a dipole correction. Each gas is one molecule in a box, at the same cutoff. Structures were converged on r²SCAN+rVV10's own forces, to 0.03 eV/Å unless a doubt says otherwise, by our optimiser, in which a learned potential only chooses the next point. Each energy is then a single point with a search for lower electronic states, magnetic ones included. The values in HSE06-D3(BJ), rev-vdW-DF2, RPBE and ωB97M-V are such single points on r²SCAN+rVV10's structures, and not those methods' own minima or saddles. RPBE has no dispersion term, so can put a state that dispersion binds, as it does a large adsorbed molecule, far too high.", "search": "Paths were searched with the potential PET-MAD (PET-MAD-S 1.6, learned from r²SCAN without spin), with D3(BJ) added. From 1 choice of reacting atoms it relaxed 194 poses with the bonds half made, tried to climb from 6 of them to saddles, and drove the bonds from 20 other starts, and found 20 paths, repeats included. 3 of the lowest paths were then tried in DFT. The record gives one that runs downhill from the gas if there is one, and otherwise the lowest, preferring those without side reactions. Each saddle has a negative curvature in DFT, and was followed down on both sides. A lower path, or another reaction altogether, may exist. Any barrier between the gas and the path's start wasn't searched for in DFT. Where a path's products lie above its saddle, it was ranked mostly by their energy in the potential. The potential also searched for deeper bound states, from about 30 starts in which the ligand had already passed. By the potential, none was deep enough for its rise to the products to exceed the path's largest.", "clusters": "A value “on a cluster” is the slab's in ωB97M-V, plus the named method's less ωB97M-V's on C5H21FN4Si2, which is cut from each structure around the reacting atoms, with H on its 5 cut bonds. A gas is its own cluster. Those runs are the DFT code's, all-electron and scalar-relativistic, with the functionals in x2c-TZVPPall with added diffuse functions, and with no counterpoise correction. CCSD(T) is on restricted Hartree–Fock orbitals, with a frozen core and frozen natural orbitals, in x2c-TZVPPall, and MP2 adds the step to x2c-QZVPPall with diffuse functions, without extrapolating. Whatever the cluster leaves out, such as most of a molecule's binding by dispersion, stays the hybrid's. As a test of the cut, the change from r²SCAN+rVV10 to ωB97M-V in the barrier differs by 0.08 eV between cluster and slab, or 4% of that value.", "zero_point_terms": "They are harmonic, from the vibrations of 12 atoms at and around the reacting bonds, with all the others held. None is given for a value whose free molecule isn't wholly among those atoms.", "warnings": "The optimiser's points go through the program's interface for dynamics, which can warn of a trajectory's energy whenever the search jumps to an unrelated structure. A real change of electronic state at a given structure shows against its single point, and is then listed as a doubt."}, "known_errors": ["This sort missed our check against the temperatures at which chlorosilanes begin to exchange Cl for F on fluoride powders, which tests only an order. Over 14 cases, the path's highest point over the free reagent in r²SCAN+rVV10 put 16 of 22 like pairs (73%) in the measured order, where the mark was 75% and chance gives 50%. No other reagent or sort of surface was tested. Si(CH₃)₄, which doesn't react, lay above SiCl₄ on 5 of the 5 fluorides that have both values, where the mark was 5 of 6. No single step's measured barrier was found.", "A search with twice the effort and another seed led DFT to a highest saddle or a product over 0.1 eV lower in 8 of 28 repeated cases (by up to 1.19 eV), and to another sort of outcome in 3. On bare oxides alone, it found a lower one in 4 of 7. A finer k-mesh changed 14 cases' energies by 0.003 eV on average (0.4% of their mean size), and by at most 0.01.", "Molecules and crystals passed our check of the changes between like cases, against measured or tabulated enthalpies, which include the vibrations that these energies lack. r²SCAN+rVV10's mean errors, with their shares of the enthalpies' mean size, were 0.17 eV (5%) for 19 sublimations of halides, 0.10 eV (9%) for 13 gaseous dimers and adducts, 0.31 eV (33%) for 9 gas reactions that each exchange two to four F for Cl (half of it from InF₃ alone) and 0.33 eV (35%) for 4 reactions that form gaseous acetylacetonates. In the first two groups its values mostly lie above the enthalpies. On r²SCAN+rVV10's structures the four shares were 4, 8, 50 and 52% in HSE06-D3(BJ); 11, 10, 39 and 46% in rev-vdW-DF2; 43, 42, 41 and 53% in RPBE; 4, 5, 35 and 24% in ωB97M-V.", "Energies are electronic ones, extrapolated to no smearing, with no zero-point, thermal or entropy terms and no spin–orbit coupling. They hold for this slab and coverage, and the slab's size wasn't varied for this case."], "reacting_bonds": {"site_and_mechanism": "Si goes to a terminal F of the same Si atom", "bonds_to_form": ["N155–Si85", "Si142–F133"], "bonds_to_break": ["Si142–N155"], "bonds_free_to_break_or_stay": ["F133–Si85"]}, "outcome": "One saddle was found on the path.", "values": [{"quantity": "barrier", "definition": "The energy of the saddle less that of the adsorbed complex. The path itself starts 0.04 eV above the latter, and no barrier between those two was calculated.", "eV": {"r²SCAN+rVV10": 2.19, "CCSD(T) on a cluster": 2.2, "HSE06-D3(BJ)": 2.29, "rev-vdW-DF2": 2.17, "RPBE": 3.25, "ωB97M-V": 2.11}, "agreement": "The slab's 4 methods with dispersion span 0.18 eV, or 8% of r²SCAN+rVV10's value.", "zero_point_term_to_add_eV": {"r²SCAN+rVV10": -0.04}}, {"quantity": "saddle's energy from the gas", "definition": "The energy of the saddle less that of the reactants apart. It's negative where the saddle lies below the gas's level.", "eV": {"r²SCAN+rVV10": 1.67, "CCSD(T) on a cluster": 1.64, "HSE06-D3(BJ)": 1.72, "rev-vdW-DF2": 1.73, "RPBE": 3.63, "ωB97M-V": 1.55}, "agreement": "The slab's 4 methods with dispersion agree on the sign, and span 0.18 eV, or 11% of r²SCAN+rVV10's value. RPBE, without dispersion, has the same sign as r²SCAN+rVV10."}, {"quantity": "reverse barrier", "definition": "The energy of the saddle less that of the path's end.", "eV": {"r²SCAN+rVV10": 2.32, "CCSD(T) on a cluster": 2.36, "HSE06-D3(BJ)": 2.4, "rev-vdW-DF2": 2.26, "RPBE": 2.93, "ωB97M-V": 2.3}, "agreement": "The slab's 4 methods with dispersion span 0.14 eV, or 6% of r²SCAN+rVV10's value.", "zero_point_term_to_add_eV": {"r²SCAN+rVV10": -0.04}}, {"quantity": "largest rise", "definition": "Each method's own largest rise from one state to a later one, between the reactants and the products, among the states that it calculated. In r²SCAN+rVV10 it's from the adsorbed complex to the saddle.", "eV": {"r²SCAN+rVV10": 2.19, "CCSD(T) on a cluster": 2.2, "HSE06-D3(BJ)": 2.29, "rev-vdW-DF2": 2.17, "RPBE": 3.63, "ωB97M-V": 2.11}, "agreement": "The slab's 4 methods with dispersion span 0.18 eV, or 8% of r²SCAN+rVV10's value.", "zero_point_term_to_add_eV": {"r²SCAN+rVV10": -0.04}}, {"quantity": "adsorption energy", "definition": "The energy of the adsorbed complex less that of the reactants apart. It's negative where the gas binds, before it reacts. Only places near the reacting sites were searched.", "eV": {"r²SCAN+rVV10": -0.52, "CCSD(T) on a cluster": -0.56, "HSE06-D3(BJ)": -0.57, "rev-vdW-DF2": -0.43, "RPBE": 0.38, "ωB97M-V": -0.57}, "agreement": "The slab's 4 methods with dispersion agree on the sign, and span 0.14 eV, or 27% of r²SCAN+rVV10's value. RPBE, without dispersion, has the opposite sign to r²SCAN+rVV10."}, {"quantity": "reaction energy", "definition": "The energy of the products apart less that of the reactants apart. It's negative where the step releases energy. The surface after was relaxed from this path's end, and may not be in its lowest form.", "eV": {"r²SCAN+rVV10": -0.13, "CCSD(T) on a cluster": -0.17, "HSE06-D3(BJ)": -0.17, "rev-vdW-DF2": -0.1, "RPBE": 0.32, "ωB97M-V": -0.19}, "agreement": "The slab's 4 methods with dispersion agree on the sign, and span 0.09 eV, or 69% of r²SCAN+rVV10's value. RPBE, without dispersion, has the opposite sign to r²SCAN+rVV10."}, {"quantity": "reaction energy before anything leaves", "definition": "The energy of the path's end less that of the reactants apart.", "eV": {"r²SCAN+rVV10": -0.66, "CCSD(T) on a cluster": -0.72, "HSE06-D3(BJ)": -0.69, "rev-vdW-DF2": -0.52, "RPBE": 0.69, "ωB97M-V": -0.75}, "agreement": "The slab's 4 methods with dispersion agree on the sign, and span 0.23 eV, or 35% of r²SCAN+rVV10's value. RPBE, without dispersion, has the opposite sign to r²SCAN+rVV10."}, {"quantity": "desorption energy of what leaves", "definition": "The energy of the products apart less that of the path's end. It includes the surface's relaxation afterwards, and no barrier to it was searched for.", "eV": {"r²SCAN+rVV10": 0.53, "CCSD(T) on a cluster": 0.55, "HSE06-D3(BJ)": 0.52, "rev-vdW-DF2": 0.42, "RPBE": -0.38, "ωB97M-V": 0.56}, "agreement": "The slab's 4 methods with dispersion agree on the sign, and span 0.14 eV, or 26% of r²SCAN+rVV10's value. RPBE, without dispersion, has the opposite sign to r²SCAN+rVV10."}], "notes": ["No rate is given, since the barrier or the vibrations that were calculated don't support one."], "states": {"about": "All of these are r²SCAN+rVV10's, unless a key names another method. An atom's number is its place in the cell, and a bonded neighbour is any atom within about 1.3 times the sum of the covalent radii, which at a saddle can be a mere contact. Energies count from the surface before the step, with any arriving gas far away. An imaginary wavenumber is from DFT's curvature along a direction that the optimiser's model gave, so its size is a lower limit. A slab's gap and edges are those of the whole thin slab at its k-points, surface states and underside included, so they aren't the material's own. Where a molecule has no bound empty level, its LUMO is a state of its box. The dipole is the whole cell's, and is positive where its positive end is on top.", "in_order": [{"state": "the surface before the step", "is": "a minimum", "lengths_Å": {"F133–Si85": 1.59}, "bonded_neighbours_Å": {"Si85": "F133 1.59, N99 1.69, N94 1.71, N79 1.72", "F133": "Si85 1.59"}, "bader_charges_e": {"Si85": 3.27, "F133": -0.88}, "gap_eV": {"r²SCAN+rVV10": 4.66, "HSE06-D3(BJ)": 5.05}, "band_edges_from_the_vacuum_eV": {"r²SCAN+rVV10": {"highest_filled": -6.26, "lowest_empty": -1.6}, "HSE06-D3(BJ)": {"highest_filled": -6.92, "lowest_empty": -1.87}}, "dipole_e_Å": -0.94}, {"state": "the arriving gas", "is": "a molecule of SiC₅H₁₅N", "lengths_Å": {"Si142–N155": 1.74}, "bonded_neighbours_Å": {"Si142": "N155 1.74, C151 1.87, C147 1.87, C143 1.88", "N155": "C157 1.45, C156 1.45, Si142 1.74"}, "bader_charges_e": {"Si142": 3.02, "N155": -1.51}, "homo_lumo_gap_eV": {"r²SCAN+rVV10": 4.76, "HSE06-D3(BJ)": 5.12}}, {"state": "the adsorbed complex", "is": "a minimum off the path, the lowest that was found with the gas whole, which may lie at another site", "energy_eV": -0.52, "lengths_Å": {"Si142–N155": 1.74, "H146–F133": 2.35, "H159–F141": 2.37}, "bonded_neighbours_Å": {"F133": "Si85 1.59", "F141": "Si93 1.60", "Si142": "N155 1.74, C143 1.87, C147 1.87, C151 1.88", "H146": "C143 1.09", "N155": "C157 1.45, C156 1.46, Si142 1.74", "H159": "C156 1.09"}, "bader_charges_e": {"F133": -0.89, "F141": -0.89, "Si142": 3.01, "H146": 0.02, "N155": -1.5, "H159": 0.0, "sum over the atoms from the gas": 0.04}, "gap_eV": {"r²SCAN+rVV10": 3.66, "HSE06-D3(BJ)": 4.05}, "dipole_e_Å": -0.81}, {"state": "the path's start", "is": "a minimum", "energy_eV": -0.48, "lengths_Å": {"N155–Si85": 3.75, "Si142–F133": 3.88, "Si142–N155": 1.75, "F133–Si85": 1.59}}, {"state": "the saddle", "is": "a saddle", "energy_eV": 1.67, "lengths_Å": {"N155–Si85": 1.92, "Si142–F133": 1.82, "Si142–N155": 2.04, "F133–Si85": 2.28}, "angles_deg": {"Si142–N155–Si85": 112, "F133–Si85–N155": 65, "N155–Si142–F133": 72, "Si85–F133–Si142": 106}, "imaginary_wavenumber_per_cm": 144, "bonded_neighbours_Å": {"Si85": "N99 1.71, N94 1.74, N79 1.79, N155 1.92, F133 2.28", "F133": "Si142 1.82, Si85 2.28", "Si142": "F133 1.82, C143 1.87, C147 1.90, C151 1.92, N155 2.04", "N155": "C156 1.48, C157 1.50, Si85 1.92, Si142 2.04"}, "bader_charges_e": {"Si85": 3.17, "F133": -0.89, "Si142": 3.01, "N155": -1.51}, "gap_eV": {"r²SCAN+rVV10": 4.66, "HSE06-D3(BJ)": 5.05}, "dipole_e_Å": -0.63}, {"state": "the path's end", "is": "a minimum", "energy_eV": -0.66, "lengths_Å": {"N155–Si85": 1.72, "Si142–F133": 1.63, "Si142–N155": 4.28, "F133–Si85": 4.31}, "bonded_neighbours_Å": {"Si85": "N99 1.70, N155 1.72, N94 1.73, N79 1.76", "F133": "Si142 1.63", "Si142": "F133 1.63, C147 1.85, C143 1.86, C151 1.86", "N155": "C156 1.45, C157 1.46, Si85 1.72"}, "bader_charges_e": {"Si85": 3.22, "F133": -0.89, "Si142": 3.06, "N155": -1.54}, "gap_eV": {"r²SCAN+rVV10": 4.42, "HSE06-D3(BJ)": 4.85}, "dipole_e_Å": -0.36}, {"state": "the surface after the step", "is": "a minimum", "lengths_Å": {"N155–Si85": 1.71}, "bonded_neighbours_Å": {"Si85": "N99 1.71, N155 1.71, N94 1.73, N79 1.76", "N155": "C156 1.45, C157 1.46, Si85 1.71"}, "bader_charges_e": {"Si85": 3.22, "N155": -1.56}, "gap_eV": {"r²SCAN+rVV10": 4.44, "HSE06-D3(BJ)": 4.87}, "band_edges_from_the_vacuum_eV": {"r²SCAN+rVV10": {"highest_filled": -5.71, "lowest_empty": -1.27}, "HSE06-D3(BJ)": {"highest_filled": -6.4, "lowest_empty": -1.53}}, "dipole_e_Å": -0.66}, {"state": "the leaving gas", "is": "a molecule of SiC₃H₉F", "lengths_Å": {"Si142–F133": 1.61}, "bonded_neighbours_Å": {"F133": "Si142 1.61", "Si142": "F133 1.61, C147 1.86, C151 1.86, C143 1.86"}, "bader_charges_e": {"F133": -0.88, "Si142": 3.06}, "homo_lumo_gap_eV": {"r²SCAN+rVV10": 7.31, "HSE06-D3(BJ)": 7.63}}]}, "structures": {"about": "Positions in Å of the reacting groups and the atoms that hold them, with the vacuum along +z. The minima and saddles are r²SCAN+rVV10's. The slab is periodic in its plane, so two bonded atoms may be printed a cell apart.", "the path's start": "N79 1.99 1.40 11.53; Si85 1.55 2.22 12.99; N94 2.19 3.80 13.14; N99 -0.14 2.35 12.96; F133 2.10 1.37 14.22; Si142 1.64 3.57 17.37; C143 1.89 5.34 16.80; H144 2.34 5.35 15.81; H145 0.97 5.92 16.77; H146 2.58 5.84 17.49; C147 3.23 2.63 17.07; H148 3.42 2.54 16.00; H149 4.07 3.18 17.51; H150 3.23 1.63 17.50; C151 1.27 3.58 19.21; H152 0.37 4.16 19.44; H153 1.11 2.56 19.59; H154 2.09 4.01 19.79; N155 0.34 2.81 16.48; C156 -0.96 3.45 16.56; C157 0.21 1.37 16.63; H158 -0.87 4.54 16.47; H159 -1.49 3.23 17.50; H160 -1.61 3.10 15.75; H161 -0.26 1.08 17.58; H162 -0.40 0.96 15.82; H163 1.19 0.89 16.58", "the saddle": "N79 1.94 1.38 11.67; Si85 1.48 2.17 13.20; N94 2.21 3.75 13.23; N99 -0.19 2.45 12.91; F133 3.20 1.01 14.16; Si142 2.96 1.17 15.96; C143 3.68 2.85 16.36; H144 4.63 3.00 15.84; H145 3.05 3.71 16.13; H146 3.90 2.87 17.43; C147 4.38 -0.07 16.11; H148 5.23 0.18 15.47; H149 4.74 -0.10 17.15; H150 4.06 -1.09 15.87; C151 2.05 0.51 17.51; H152 1.08 0.90 17.81; H153 1.95 -0.58 17.45; H154 2.75 0.70 18.34; N155 1.20 1.63 15.02; C156 0.46 2.67 15.78; C157 0.43 0.35 15.08; H158 0.89 3.65 15.60; H159 0.54 2.45 16.84; H160 -0.60 2.69 15.53; H161 -0.26 0.37 15.92; H162 -0.13 0.18 14.16; H163 1.10 -0.49 15.22", "the path's end": "N79 1.97 1.39 11.58; Si85 1.51 2.20 13.07; N94 2.20 3.79 13.12; N99 -0.17 2.40 12.92; F133 4.56 -0.03 15.14; Si142 5.10 -0.37 16.64; C143 5.54 1.24 17.46; H144 6.25 1.79 16.84; H145 4.68 1.88 17.65; H146 6.03 1.04 18.42; C147 6.60 -1.44 16.47; H148 7.43 -0.89 16.01; H149 6.94 -1.75 17.47; H150 6.41 -2.34 15.89; C151 3.71 -1.27 17.49; H152 2.84 -0.63 17.65; H153 3.40 -2.13 16.89; H154 4.03 -1.64 18.46; N155 1.82 1.46 14.58; C156 2.47 2.18 15.67; C157 0.83 0.54 15.13; H158 3.37 2.71 15.35; H159 2.77 1.46 16.44; H160 1.81 2.92 16.14; H161 0.14 1.06 15.82; H162 0.23 0.10 14.34; H163 1.31 -0.27 15.69"}, "notes_on_the_results": {"doubts": ["The crystal's own narrow channels run straight through the slab, to its held back. Its lowest empty level lies at its back."]}, "run_times": ["search for a molecule's low forms with the learned potential OrbMol-v2, 2 runs (14 to 22 atoms): 22 to 108 s each on 8 vCPUs (AMD EPYC).", "search for the step's paths with the learned potential PET-MAD and D3(BJ) (163 atoms): 5,322 s on 16 vCPUs (AMD EPYC).", "r²SCAN+rVV10 relaxation, with the learned potential PET-MAD choosing the steps, 7 runs (141 to 163 atoms): 49 to 190 s each on 16 vCPUs (AMD EPYC, Intel Xeon).", "r²SCAN+rVV10 single point, with a search for lower electronic states, 10 runs (141 to 163 atoms): 74 to 209 s each on 16 vCPUs (AMD EPYC, AMD EPYC 9755, Intel Xeon, Intel Xeon 6975P-C).", "r²SCAN+rVV10 relaxation of a molecule in the DFT code, with the learned potential PET-MAD choosing the steps, 3 runs (14 to 22 atoms): 24 to 84 s each on 8 vCPUs (AMD EPYC, Intel Xeon).", "r²SCAN+rVV10 single point of a molecule in the DFT code, with a search for lower electronic states, 5 runs (14 to 22 atoms): 28 to 99 s each on 8 vCPUs (AMD EPYC, AMD EPYC 9755, Intel Xeon).", "r²SCAN+rVV10 search for saddles and their ends in the DFT code, with the learned potential PET-MAD choosing the steps (163 atoms): 1,003 s on 16 vCPUs (Intel Xeon).", "rev-vdW-DF2 single point of a molecule in the DFT code, with a search for lower electronic states, 4 runs (14 to 22 atoms): 25 to 68 s each on 8 vCPUs (AMD EPYC).", "RPBE single point of a molecule in the DFT code, with a search for lower electronic states, 4 runs (14 to 22 atoms): 13 to 38 s each on 8 vCPUs (AMD EPYC).", "HSE06-D3(BJ) single point of a molecule in the DFT code, with a search for lower electronic states, 2 runs (22 atoms): 17 to 21 s each on one H200.", "ωB97M-V single point of a molecule in the DFT code, with a search for lower electronic states, 3 runs (14 to 22 atoms): 18 to 19 s each on one H200.", "HSE06-D3(BJ) single point of a molecule in the DFT code, with a search for lower electronic states, 2 runs (14 atoms): 38 to 60 s each on 8 vCPUs (AMD EPYC, AMD EPYC 9755).", "ωB97M-V single point of a molecule in the DFT code, with a search for lower electronic states (14 atoms): 157 s on 8 vCPUs (AMD EPYC 9755).", "rev-vdW-DF2 single point, with a search for lower electronic states, 2 runs (141 to 149 atoms): 42 to 265 s each on 16 vCPUs (AMD EPYC, Intel Xeon).", "RPBE single point, with a search for lower electronic states, 2 runs (141 to 149 atoms): 34 to 117 s each on 16 vCPUs (AMD EPYC).", "HSE06-D3(BJ) single point, with a search for lower electronic states (141 atoms): 18 s on one H200.", "ωB97M-V single point, with a search for lower electronic states (141 atoms): 32 s on one H200.", "rev-vdW-DF2 single points on 4 structures in the DFT code, with a search for lower electronic states (163 atoms): 345 s on 16 vCPUs (AMD EPYC 9755).", "RPBE single points on 4 structures in the DFT code, with a search for lower electronic states (163 atoms): 183 s on 16 vCPUs (Intel Xeon 6975P-C).", "HSE06-D3(BJ) single points on 4 structures in the DFT code, with a search for lower electronic states (163 atoms): 61 s on one H100.", "ωB97M-V single points on 4 structures in the DFT code, with a search for lower electronic states (163 atoms): 120 s on one H100.", "r²SCAN+rVV10 force constants by finite differences in the DFT code, 5 runs (141 to 163 atoms): 413 to 1,374 s each on 16 vCPUs (AMD EPYC 9755, Intel Xeon, Intel Xeon 6975P-C).", "r²SCAN+rVV10 force constants by finite differences in the DFT code, 2 runs (14 to 22 atoms): 292 to 302 s each on 8 vCPUs (AMD EPYC, AMD EPYC 9755).", "search for bound states with the learned potential PET-MAD and D3(BJ) (163 atoms): 606 s on 16 vCPUs (AMD EPYC).", "search for low forms with the learned potential PET-MAD and D3(BJ) (149 atoms): 1,910 s on 16 vCPUs (Intel Xeon).", "HSE06-D3(BJ) single point, with a search for lower electronic states (149 atoms): 386 s on 16 vCPUs (Intel Xeon).", "ωB97M-V single point, with a search for lower electronic states (149 atoms): 1,097 s on 16 vCPUs (Intel Xeon).", "r²SCAN+rVV10 relaxation of a molecule in the DFT code, with the learned potential OrbMol-v2 choosing the steps, 2 runs (14 to 22 atoms): 19 to 61 s each on 16 vCPUs (AMD EPYC).", "a run of the DFT code that needed more memory (14 atoms): 55 s on 8 vCPUs (AMD EPYC).", "single points of a molecule or a capped cluster in HSE06-D3(BJ), ωB97M-V, r²SCAN+rVV10, in a triple-zeta basis, in the DFT code, 7 runs (11 to 33 atoms): 5 to 41 s each on 8 vCPUs (AMD EPYC, Intel Xeon).", "CCSD(T) of a molecule or a capped cluster in a triple-zeta basis, with MP2 in a quadruple-zeta one, in the DFT code, 2 runs (11 to 14 atoms): 26 to 127 s each on 8 vCPUs (AMD EPYC, Intel Xeon).", "CCSD(T) of a molecule or a capped cluster in a triple-zeta basis, with MP2 in a quadruple-zeta one, in the DFT code, 2 runs (19 to 22 atoms): 122 to 153 s each on 16 vCPUs (AMD EPYC, Intel Xeon).", "CCSD(T) of a molecule or a capped cluster in a triple-zeta basis, with MP2 in a quadruple-zeta one, in the DFT code, 3 runs (33 atoms): 154 to 508 s each on 32 vCPUs (AMD EPYC, Intel Xeon)."]}